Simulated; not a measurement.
{"formula": "Sr3Pd6Al2", "space_group": "Im-3m", "property": "electric field gradients and quadrupole couplings", "method": {"name": "r²SCAN", "program": "our DFT code", "known_error": "In our tests on 74 crystals, 83 quadrupole couplings of various elements lay typically 10% from the measured ones, and within 25% four times in five, though small ones can be far off."}, "notes": ["The gradients are for atoms at rest. Vzz is the tensor's principal value of largest size. A coupling is the size of eQVzz/h, for the isotope's tabulated quadrupole moment Q (Stone, IAEA, INDC(NDS)-0833, 2021).", "The gradient at Pd is what is left of large parts that cancel. In our repeats of gradients over 0.3 × 10²¹ V/m² that passed our other checks, our DFT code's and VASP's sizes differed by over a quarter at 3 of 36 sites of Pd and 12 of 55 of Pt."], "caution": "Some of these results are doubtful; see the notes after them.", "structure": {"cell": {"a": 9.738}, "sites": [["Sr", "12e", 0.3023, 0, 0], ["Pd", "24h", 0, 0.3192, 0.3192], ["Al", "8c", 0.25, 0.25, 0.25]], "relaxed_in": "r²SCAN", "starting_structure": "a calculated one from the Alexandria database"}, "values": {"sites": {"Sr": {"Vzz_1e21_V_per_m2": 8.87, "asymmetry": 0.0, "isotope": "87Sr", "quadrupole_coupling_size_MHz": 65.4, "highest_NQR_line_MHz": 10.9}, "Pd": {"Vzz_1e21_V_per_m2": 11.0, "asymmetry": 0.37, "isotope": "105Pd", "quadrupole_coupling_size_MHz": 175, "highest_NQR_line_MHz": 51.1}, "Al": {"Vzz_1e21_V_per_m2": 3.52, "asymmetry": 0.0, "Vzz_axis": "along ⟨111⟩", "isotope": "27Al", "quadrupole_coupling_size_MHz": 12.5, "highest_NQR_line_MHz": 3.74}}}, "ground_state": {"method": "r²SCAN", "program": "our DFT code", "energy_above_hull_meV_per_atom": 44, "magnetic_order": "none"}, "notes_on_the_results": {"notes": ["Among the atoms of Al, Vzz lies along 4 different directions.", "By Löwdin's projections, Al's p orbital along the axis of Vzz holds 0.62 electrons, and the two across it 0.75 each on average. These counts move charge from anions to cations, so they compare only between sites with like neighbours, and to about 0.03 electron. In our tests an imbalance of under 0.2 electron followed the gradient poorly.", "At Sr and Pd, a coarser mesh of k-points may change the gradient by up to a quarter, or by 0.04 × 10²¹ V/m² where it is small."]}, "run_times": {"this_property": ["Our DFT code, r²SCAN single point with electric field gradients (22 atoms, 8×8×8 k-mesh): 18 s on 16 vCPUs (Intel Xeon).", "Our DFT code, r²SCAN single point with electric field gradients (22 atoms, 6×6×6 k-mesh): 21 s on 4 vCPUs (AMD EPYC).", "Our DFT code, r²SCAN single point (22 atoms, 6×6×6 k-mesh): 32 s on 4 vCPUs (AMD EPYC).", "Together these used 8.3 vCPU-minutes."]}}